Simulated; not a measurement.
{"formula": "Sr2Ge2Se5", "space_group": "P2_1/c", "property": "point defect", "of": {"defect": "Br on Se's site", "site": ["Se", "4e", 0.3224, 0.5079, 0.286]}, "method": {"name": "HSE06 supercell at one k-point, with the atoms held where r²SCAN+rVV10 left them after a search in PBEsol, and corrected for its size", "program": "VASP 6.6.1, with our DFT code for the band gap and the permittivities, and pydefect 0.10.1 for the correction"}, "notes": ["Charges from +1 to −1 were calculated, in a supercell of 72 atoms whose images lie 12.1 Å apart. There, at one mean-value k-point, away from Γ, VASP relaxed twelve defect structures with PBEsol, and then, with r²SCAN+rVV10, the best at each charge that the defect held. A relaxation stops, often at its first step in the second functional, once it is predicted to gain under 4 meV more in the first or 8 meV in the second, and that gain is counted. One that runs out of steps may have up to 50 meV left. The size correction (after Kumagai and Oba) uses a static permittivity of 11.5 to 15.6 by axis. Of three sites it is on the one that is lowest at a charge of +1, by 0.54 and 0.73 eV in PBEsol. Its other charges were started only there, and on another site its levels may differ. Of the five sites that Se has, only three were calculated.", "Only the nearest neighbours are listed, so longer bonds may be left out.", "The remaining notes are on the crystal's structure and ground state.", "The gap in r²SCAN+rVV10 is typically 20 to 30% too narrow, by our tests."], "caution": "Some of these results are doubtful; see the notes after them.", "values": {"host_band_gap_eV": 2.15, "stable_charges": null, "transition_levels": [{"charges": "+1/-1", "above_valence_band_eV": null, "below_conduction_band_eV": null}]}, "structure": {"cell": {"a": 8.451, "b": 12.29, "c": 12.094, "beta": 130.58}, "sites": [["Sr", "4e", 0.0142, 0.1625, 0.4685], ["Sr", "4e", 0.4597, 0.6971, 0.5211], ["Ge", "4e", 0.1589, 0.0507, 0.1638], ["Ge", "4e", 0.4861, 0.0195, 0.6879], ["Se", "4e", 0.0656, 0.2056, 0.2214], ["Se", "4e", 0.0996, 0.0887, 0.9406], ["Se", "4e", 0.253, 0.5575, 0.9575], ["Se", "4e", 0.3224, 0.5079, 0.286], ["Se", "4e", 0.4776, 0.7125, 0.7928]], "relaxed_in": "r²SCAN+rVV10", "starting_structure": "a calculated one from the Materials Project"}, "ground_state": {"method": "r²SCAN+rVV10", "program": "our DFT code", "energy_above_hull_meV_per_atom": 0, "magnetic_order": "none"}, "notes_on_the_results": {"notes": ["VASP then ran HSE06 on two of the defect's structures and on the perfect cell, with the atoms held. Those are the states that were stable in r²SCAN or might become so, and the hybrid hasn't tested any other charge. The valence-band top is the perfect cell's highest level, moved by r²SCAN's step from its k-point to the true top, and the gap of 2.1 eV is HSE06's by our DFT code.", "As the Fermi level rises through the gap, the defect's charge seems to go from +1 to −1. (+1/−1) isn't settled: at a charge of 0, the search for a trapped electron found only one that has at most a quarter of its orbital on any one atom, and whose depth this method can't give. Whatever that state's energy, the charges +1 and −1 cross 1.98 eV above the valence-band top and 0.16 eV below the conduction-band bottom, so the donor level is at least that deep. The charge of −1 may not be stable at all, since the state at a charge of 0 may lie lower.", "Counting from the valence-band top, the study from r²SCAN+rVV10's energies, in the same gap, has (+1/−1) unsettled at 1.88 eV.", "At a charge of +1, it has 3 Sr at 3.07 to 3.14 Å, 1 Ge at 3.40 Å and 4 Se at 3.54 to 3.72 Å, where Se had 1 Ge at 2.36 Å, 3 Sr at 3.10 to 3.25 Å and 4 Se at 3.61 to 3.84 Å, and one Ge atom has moved 1.0 Å away from the defect's site. At a charge of −1, it has 1 Ge at 2.89 Å, 4 Sr at 3.10 to 3.48 Å and 2 Se at 3.37 to 3.45 Å, where Se had 1 Ge at 2.36 Å and 4 Sr at 3.10 to 3.59 Å, and lies 0.6 Å off the site, and one Ge atom has moved 1.1 Å off its site."], "on_the_method": {"known_error": "Twenty donors' levels were 0.13 eV from measured ones on average, but the eight deeper than 0.1 eV were 0.3 off and the worst 1.2."}}, "run_times": {"this_property": ["Our DFT code, r²SCAN single point (36 atoms, 12 k-points): 48 s on 4 vCPUs (AMD EPYC).", "Our DFT code, r²SCAN single point (36 atoms, 54 k-points): 38 s on 16 vCPUs (AMD EPYC).", "Our DFT code, r²SCAN single point with band energies, 3 runs (36 atoms, 12 k-points): from 33 s (bands at 29 k-points) to 57 s (bands at 54 k-points) on 16 vCPUs (AMD EPYC), summing to 2.0 min.", "Our DFT code, HSE06 single point with band energies (36 atoms, 8 k-points, bands at 2 k-points): 6.0 min on 32 vCPUs (AMD EPYC).", "Our DFT code, r²SCAN single point with band energies (36 atoms, 24 k-points, bands at 4 k-points): 19 s on 16 vCPUs (AMD EPYC).", "Our DFT code, r²SCAN DFPT Γ-point phonons, permittivity and Born charges with their ground state (36 atoms, 24 k-points, further k-points of its own for the field's response): 7.3 min on 16 vCPUs (AMD EPYC).", "pydefect, finite-size charge corrections, 29 runs: 2 to 5 s each on 4 vCPUs (AMD EPYC), summing to 76 s.", "Its runs, timed or not, include those on the perfect crystal, and the semilocal search for the defect's structures."]}}